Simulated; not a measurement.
{"formula": "Zr2PdAs2", "space_group": "P6_3/mmc", "property": "Bader charges", "method": {"name": "r²SCAN, with Bader's analysis of the density", "program": "our DFT code", "known_error": "In our tests on over 100 crystals, our DFT code's and VASP's mean charges of an element differed by 0.01 e in the median, and by about 0.3 e at most, in perchlorates, where our DFT code's match a calculation with all the electrons."}, "notes": ["Sites are numbered by element in the order of the structure's list, and are given only where an element's atoms differ by 0.05 e or more.", "A Bader charge is not an oxidation state: in a salt it's usually smaller, and in an alloy it also counts how the atoms share the space.", "Our own script averages the atoms' charges, and gives any maximum of the density on a bond between two like atoms of a non-metal or metalloid to those atoms.", "Electrons between the atoms, as in an electride, count as an atom's unless the density has a maximum there."], "values": {"mean_charges_e": {"Zr": 1.64, "Pd": -0.79, "As": -1.25}, "charges_of_unlike_sites_e": {"As1": -1.7, "As2": -0.79}, "mean_basin_volumes_Å3": {"Zr": 14.9, "Pd": 18.0, "As": 23.3}}, "structure": {"cell": {"a": 4.089, "c": 13.042}, "sites": [["Zr", "4f", "1/3", "2/3", 0.6072], ["Pd", "2b", 0, 0, 0.25], ["As", "2a", 0, 0, 0], ["As", "2c", "1/3", "2/3", 0.25]], "relaxed_in": "r²SCAN", "starting_structure": "a calculated one from the Alexandria database"}, "ground_state": {"method": "r²SCAN", "program": "our DFT code", "energy_above_hull_meV_per_atom": 78, "magnetic_order": "none"}, "run_times": {"this_property": ["Our DFT code, r²SCAN single point with Bader charges (10 atoms, 576 k-points): 35 s on 4 vCPUs (Intel Xeon)."]}}